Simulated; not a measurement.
{"title": "Infrared bands before and after a step. Co-reactant's ligand exchange, on β-Si₃N₄(0001) with 6.0 NH₂ and 6.0 NH per nm²: first MoCl₅ binds at N–H and loses Cl as HCl; and in this step NH₃ replaces the grafted group's Cl with NH₂, releasing HCl", "sort": "co-reactant's ligand exchange", "process": "Steps of this sort occur in a co-reactant's half-cycle of atomic layer deposition. These molecules and this surface are one of many combinations that were calculated for comparison, and need not be a working process.", "equation": "N–MoCl₄* + NH₃ → N–MoCl₃(NH₂)* + HCl", "notation": "A star marks what is bound to the surface. The atoms before a grafted atom count the surface's hydrogens that its ligands have taken, and it may be bonded to more.", "surface": "β-Si₃N₄(0001) with 6.0 NH₂ and 6.0 NH per nm², carrying the product of N–H* + MoCl₅ → N–MoCl₄* + HCl. Its Mo atom is bonded to one N of the face's own. Beyond those equations, a proton has moved between the face's own groups, making an NH₂ bonded to two Si", "molecules": ["MoCl₅, molybdenum pentachloride", "NH₃, ammonia", "HCl, hydrogen chloride"], "series": [{"series": "on several surfaces: first MoCl₅ binds at X–H and loses Cl as HCl; and in this step NH₃ replaces the grafted group's Cl with NH₂, releasing HCl", "what_changes": "the surface", "here": "β-Si₃N₄(0001) with 6.0 NH₂ and 6.0 NH per nm²"}, {"series": "on β-Si₃N₄(0001) with 6.0 NH₂ and 6.0 NH per nm²: first MCl₅ binds at N–H and loses Cl as HCl; and in this step NH₃ replaces the grafted group's Cl with NH₂, releasing HCl", "what_changes": "the central atom M", "here": "Mo"}, {"series": "on β-Si₃N₄(0001) with 6.0 NH₂ and 6.0 NH per nm²: first a precursor of Mo binds at N–H and loses Cl as HCl; and in this step NH₃ replaces the grafted group's Cl with NH₂, releasing HCl", "what_changes": "the rest of the precursor", "here": "MoCl₅"}, {"series": "on β-Si₃N₄(0001) with 6.0 NH₂ and 6.0 NH per nm²: first MoCl₅ binds at N–H and loses Cl as HCl; and in this step HY replaces the grafted group's Cl with Y, releasing HCl", "what_changes": "the molecule HY", "here": "NH₃"}], "method": {"structures": "The slab was cut from the bulk crystal, with five atomic planes. Its lowest layers are held at the bulk's places, and their cut bonds are capped with H. Its top was annealed with the learned potential PET-MAD-S 1.6, and r²SCAN+rVV10 then chose among several forms. The cell has r²SCAN+rVV10's own lattice constants. The crystal's own narrow channels run straight through the slab, to its held back. A learned potential (or in a few steps a rule) proposed the step's product, and r²SCAN+rVV10 in our DFT code relaxed it and the surface before the step. Lower forms may exist. The periodic cell is 13.16 by 13.16 Å at 120°, with about 10 Å of vacuum along z. For this record each method relaxed all but the 60 held atoms again, in that same cell, by our quasi-Newton optimiser on VASP's forces, to 0.015 eV/Å unless a doubt says otherwise.", "dft": "Plane-wave PAW DFT in VASP 6.6.1, with a cutoff of 520 eV, the Γ point alone, Gaussian smearing of 0.01 eV, a dipole correction, and no spin unless a note says so. A value is r²SCAN+rVV10's unless it names another method.", "vibrations": "Each method's force constants are from central differences of its forces, at ±0.03 Å, or ±0.015 Å for an H on C, N, O, F or another H. Only the atoms whose positions are listed move: the added and the reacting groups, some other groups whose bond to H the step stretches, shortens or turns, and some of the atoms that hold them. The others are held in place, and atoms that a translation of the slab relates share their constants.", "bands": "A band gathers nearby modes with one assignment, and gives their summed intensity and their mean wavenumber, weighted by the intensities of r²SCAN+rVV10's modes. Another method's modes, and those with every moving H replaced by D, are matched by overlap, and left out where that is poor. Modes under 300 cm⁻¹ aren't given, nor the slab's own, nor most that are dark because like groups move out of phase. A band's coupling is the kinetic energy that the held neighbours would have as free masses, as a share of its own. It's stated from 4%, where the band is less sure, and the band is left out from 8%, or from 30% for a ligand's own motion. Some that are given still lie among the slab's own phonons, and would mix with them.", "assignments": "Our code makes the assignments, by each bond's share of the potential energy and the bends' kinetic energies. Shares are rough for bends, and for bonds in a ring or a bridge, so a name with a share under half is unsure too. “On” lists a group's bonded neighbours, and a dash says nothing of a bond's order. Symmetric and antisymmetric compare a bridge's bonds to like atoms, and otherwise the like bonds of the atom that is named first. A skeletal bend changes the directions of the named atom's bonds to heavy atoms. Its share is scaled down above 1100 cm⁻¹, where such motion is mostly recoil. A group is called hydrogen-bonded if its H points towards a C, N, O or F within 2.2 Å, and weakly so within 2.6 Å. Those limits are 2.3 and 2.9 Å for a heavier chalcogen or halogen, and 1.8 and 2.05 Å for a hydride. A force constant is the Cartesian one between the bond's two atoms, along the bond, and not a valence one.", "intensities": "An intensity is the usual double-harmonic one, per mole of cells, for only the named directions of the field. The normal one is from the slope of the whole cell's dipole, so it includes the slab's screening, and is that for a field in the vacuum. That slope is found from the forces in fields of ±0.1 V/Å in PBEsol, and otherwise from the displacements. No in-plane one is given for a structure with spin, a gap under 0.5 eV or Born charges that failed our checks, where a band that looks weak may be strong for a field along the surface.", "anharmonicity": "“With anharmonicity” is an estimate for stretches of H, which takes each bond as a Morse oscillator whose exponent is from DFT's forces at ±0.06 Å, with one exponent for all of a carbon's H. It's rough for hydrogen-bonded groups."}, "known_errors": ["Against 27 measured bands of groups on oxides and nitrides, mostly as powders or films, r²SCAN+rVV10's wavenumbers (with anharmonicity for stretches of H, and otherwise harmonic) are a median 1.5% off, or 27 cm⁻¹, with 11 too high. 25 are within 6%, and the worst is 9% off. Of 24 differences of 20 cm⁻¹ or more between like bands, 19 have the right sign, and their median error is 60%. 2 more measured bands couldn't be matched with a calculated one. 1 hadn't finished, and couldn't turn the verdict. That missed our marks, which were a median of 2.5%, nine in ten within 6%, four signs in five, and differences to 50%.", "Intensities weren't checked on surfaces. In 21 measured bands of 8 small gases, r²SCAN+rVV10's are a median 18% off, and lie between 0.7 and 1.6 times the measured ones, which are themselves unsure by 10 to 20%.", "On 10 structures, letting one more shell of atoms move moved the bands above 1200 cm⁻¹ by a median of under 0.1% (at most 0.9%), and moved or split the lower ones by a median 0.7% (at most 7.4%). The former's intensities of over 10 km/mol changed by a median of under 1% (at most 87%).", "On 10 structures, a cutoff of 800 eV with finer grids (or on a metal a finer k-mesh and semicore shells) moved the bands above 1200 cm⁻¹ by a median 0.4% (at most 0.9%), and moved or split the lower ones by a median 0.2% (at most 2.1%). The former's intensities of over 10 km/mol changed by a median 3% (at most 25%).", "Wavenumbers are unscaled, and are for this one structure at rest, with its periodic images moving in phase. Overtones, Fermi resonances, line widths, temperature, other conformers and sites, and coupling to groups that are held are all left out."], "before_the_step": {"moving_atoms": "MoSi₂N₃H₄Cl₄", "modes_given": "15 of 42", "bands": [{"assignment": "antisymmetric N–H stretch of hydrogen-bonded NH₂ on Si", "at": "N144", "modes": 1, "harmonic_per_cm": {"r²SCAN+rVV10": 3558, "rev-vdW-DF2": 3445, "PBEsol": 3401}, "with_anharmonicity_per_cm": 3395, "harmonic_with_D_per_cm": 2620, "bond_Å": {"r²SCAN+rVV10": 1.013, "rev-vdW-DF2": 1.023, "PBEsol": 1.028}, "force_constant_eV_per_Å2": 41.0, "hydrogen_bond": "2.27 Å from H to Cl or N"}, {"assignment": "symmetric N–H stretch of hydrogen-bonded NH₂ on Si", "at": "N144", "modes": 1, "harmonic_per_cm": {"r²SCAN+rVV10": 3469, "rev-vdW-DF2": 3354, "PBEsol": 3315}, "with_anharmonicity_per_cm": 3307, "harmonic_with_D_per_cm": 2510, "bond_Å": {"r²SCAN+rVV10": 1.014, "rev-vdW-DF2": 1.025, "PBEsol": 1.028}, "force_constant_eV_per_Å2": 40.6, "hydrogen_bond": "2.43 Å from H to Cl or N"}, {"assignment": "N–H stretch of hydrogen-bonded NH₂ on two Si", "at": "N102", "modes": 1, "harmonic_per_cm": {"r²SCAN+rVV10": 3194, "rev-vdW-DF2": 3055, "PBEsol": 2989}, "with_anharmonicity_per_cm": 2994, "harmonic_with_D_per_cm": 2331, "bond_Å": {"r²SCAN+rVV10": 1.034, "rev-vdW-DF2": 1.046, "PBEsol": 1.052}, "force_constant_eV_per_Å2": 32.9, "hydrogen_bond": "1.91 Å from H to N"}, {"assignment": "N–H stretch of hydrogen-bonded NH₂ on two Si", "at": "N102", "modes": 1, "harmonic_per_cm": {"r²SCAN+rVV10": 2914, "rev-vdW-DF2": 2759, "PBEsol": 2533}, "with_anharmonicity_per_cm": 2669, "harmonic_with_D_per_cm": 2130, "bond_Å": {"r²SCAN+rVV10": 1.051, "rev-vdW-DF2": 1.065, "PBEsol": 1.082}, "force_constant_eV_per_Å2": 28.1, "hydrogen_bond": "1.95 Å from H to N"}, {"assignment": "scissor of NH₂ on two Si", "at": "N102", "modes": 1, "harmonic_per_cm": {"r²SCAN+rVV10": 1587, "rev-vdW-DF2": 1546, "PBEsol": 1531}, "harmonic_with_D_per_cm": 1154}, {"assignment": "scissor of NH₂ on Si", "at": "N144", "modes": 1, "harmonic_per_cm": {"r²SCAN+rVV10": 1542, "rev-vdW-DF2": 1491, "PBEsol": 1460}, "harmonic_with_D_per_cm": 1158}, {"assignment": "wag of NH₂ on two Si", "at": "N102", "mixed_with": "twist of NH₂ on two Si (15%)", "modes": 1, "harmonic_per_cm": {"r²SCAN+rVV10": 1249, "rev-vdW-DF2": 1226, "PBEsol": 1247}, "harmonic_with_D_per_cm": 963}, {"assignment": "twist of NH₂ on two Si", "at": "N102", "share_percent": 49, "mixed_with": "Mo–N stretch of N on Mo and Si (25%)", "modes": 1, "harmonic_per_cm": {"r²SCAN+rVV10": 1142, "rev-vdW-DF2": 1112, "PBEsol": 1113}}, {"assignment": "Mo–N stretch of N on Mo and Si", "at": "N151", "share_percent": 42, "mixed_with": "Si–N stretch of N on Mo and Si (22%); twist of NH₂ on two Si (17%)", "modes": 1, "harmonic_per_cm": {"r²SCAN+rVV10": 1093, "rev-vdW-DF2": 1058, "PBEsol": 1058}, "bond_Å": {"r²SCAN+rVV10": 1.722, "rev-vdW-DF2": 1.737, "PBEsol": 1.731}, "force_constant_eV_per_Å2": 40.8}, {"assignment": "rock of NH₂ on Si", "at": "N144", "share_percent": 80, "modes": 1, "harmonic_per_cm": {"r²SCAN+rVV10": 910, "rev-vdW-DF2": 884, "PBEsol": 896}, "harmonic_with_D_per_cm": 735}, {"assignment": "Si–N stretch of NH₂ on Si", "at": "N144", "modes": 1, "harmonic_per_cm": {"r²SCAN+rVV10": 901, "rev-vdW-DF2": 872, "PBEsol": 886}, "harmonic_with_D_per_cm": 860, "bond_Å": {"r²SCAN+rVV10": 1.696, "rev-vdW-DF2": 1.709, "PBEsol": 1.703}, "force_constant_eV_per_Å2": 23.7}, {"assignment": "rock of NH₂ on two Si", "at": "N102", "coupling_percent": 5, "modes": 1, "harmonic_per_cm": {"r²SCAN+rVV10": 755, "rev-vdW-DF2": 746, "PBEsol": 779}, "harmonic_with_D_per_cm": 606}, {"assignment": "antisymmetric Si–N stretch of NH₂ on two Si", "at": "N102", "coupling_percent": 6, "modes": 1, "harmonic_per_cm": {"r²SCAN+rVV10": 713, "rev-vdW-DF2": 699, "PBEsol": 716}, "harmonic_with_D_per_cm": 664, "normal_intensity_km_per_mol": {"r²SCAN+rVV10": 0.6, "rev-vdW-DF2": 0.4, "PBEsol": 0.4}, "bond_Å": {"r²SCAN+rVV10": 1.834, "rev-vdW-DF2": 1.841, "PBEsol": 1.829}, "force_constant_eV_per_Å2": 9.1}, {"assignment": "antisymmetric Mo–Cl stretch of Cl on Mo", "at": "Cl160 Cl163", "share_percent": 71, "mixed_with": "skeletal bend at Mo on four Cl and N (21%)", "coupling_percent": 20, "modes": 1, "harmonic_per_cm": {"r²SCAN+rVV10": 378, "rev-vdW-DF2": 371, "PBEsol": 382}, "harmonic_with_D_per_cm": 377, "normal_intensity_km_per_mol": {"r²SCAN+rVV10": 0.9, "rev-vdW-DF2": 0.6, "PBEsol": 0.8}, "bond_Å": {"r²SCAN+rVV10": 2.344, "rev-vdW-DF2": 2.345, "PBEsol": 2.323}, "force_constant_eV_per_Å2": 9.5}, {"assignment": "symmetric Mo–Cl stretch of Cl on Mo", "at": "Cl160 Cl161 Cl163", "coupling_percent": 12, "modes": 1, "harmonic_per_cm": {"r²SCAN+rVV10": 348, "rev-vdW-DF2": 339, "PBEsol": 347}, "harmonic_with_D_per_cm": 347, "bond_Å": {"r²SCAN+rVV10": 2.351, "rev-vdW-DF2": 2.354, "PBEsol": 2.334}, "force_constant_eV_per_Å2": 9.0}], "strongest_left_out_for_their_coupling": ["symmetric Si–N stretch of NH₂ on two Si", "skeletal bend at Mo on four Cl and N", "skeletal bend at Si on four N", "antisymmetric Mo–Cl stretch of Cl on Mo"], "positions_Å": "Si90 -2.71 7.92 11.78; Si91 1.19 5.14 11.74; N102 -2.00 6.23 11.76; H126 -2.66 5.62 12.30; N144 -2.19 8.71 13.18; H145 -2.47 8.27 14.05; H150 -1.21 8.98 13.23; N151 0.21 5.20 13.18; H156 -1.17 6.25 12.38; Mo159 0.05 5.13 14.90; Cl160 -1.01 3.09 15.36; Cl161 2.04 4.04 15.57; Cl162 -2.04 6.14 15.38; Cl163 1.02 7.10 15.70"}, "after_the_step": {"moving_atoms": "MoSi₂N₄H₆Cl₃", "modes_given": "20 of 48", "bands": [{"assignment": "antisymmetric N–H stretch of NH₂ on Mo", "at": "N164", "modes": 1, "harmonic_per_cm": {"r²SCAN+rVV10": 3581, "rev-vdW-DF2": 3468, "PBEsol": 3488}, "with_anharmonicity_per_cm": 3420, "harmonic_with_D_per_cm": 2643, "normal_intensity_km_per_mol": {"r²SCAN+rVV10": 0.0, "rev-vdW-DF2": 0.0, "PBEsol": 0.0}, "bond_Å": {"r²SCAN+rVV10": 1.013, "rev-vdW-DF2": 1.023, "PBEsol": 1.024}, "force_constant_eV_per_Å2": 41.4}, {"assignment": "antisymmetric N–H stretch of weakly hydrogen-bonded NH₂ on Si", "at": "N144", "modes": 1, "harmonic_per_cm": {"r²SCAN+rVV10": 3568, "rev-vdW-DF2": 3463, "PBEsol": 3459}, "with_anharmonicity_per_cm": 3409, "harmonic_with_D_per_cm": 2628, "bond_Å": {"r²SCAN+rVV10": 1.013, "rev-vdW-DF2": 1.022, "PBEsol": 1.026}, "force_constant_eV_per_Å2": 41.3, "hydrogen_bond": "2.22 Å from H to N"}, {"assignment": "symmetric N–H stretch of weakly hydrogen-bonded NH₂ on Si", "at": "N144", "modes": 1, "harmonic_per_cm": {"r²SCAN+rVV10": 3482, "rev-vdW-DF2": 3378, "PBEsol": 3356}, "with_anharmonicity_per_cm": 3323, "harmonic_with_D_per_cm": 2519, "bond_Å": {"r²SCAN+rVV10": 1.014, "rev-vdW-DF2": 1.024, "PBEsol": 1.025}, "force_constant_eV_per_Å2": 41.1, "hydrogen_bond": "2.22 Å from H to N"}, {"assignment": "symmetric N–H stretch of NH₂ on Mo", "at": "N164", "modes": 1, "harmonic_per_cm": {"r²SCAN+rVV10": 3467, "rev-vdW-DF2": 3360, "PBEsol": 3374}, "with_anharmonicity_per_cm": 3306, "harmonic_with_D_per_cm": 2502, "bond_Å": {"r²SCAN+rVV10": 1.013, "rev-vdW-DF2": 1.023, "PBEsol": 1.024}, "force_constant_eV_per_Å2": 41.4}, {"assignment": "symmetric N–H stretch of hydrogen-bonded NH₂ on two Si", "at": "N102", "modes": 1, "harmonic_per_cm": {"r²SCAN+rVV10": 2972, "rev-vdW-DF2": 2839, "PBEsol": 2710}, "with_anharmonicity_per_cm": 2729, "harmonic_with_D_per_cm": 2168, "bond_Å": {"r²SCAN+rVV10": 1.046, "rev-vdW-DF2": 1.059, "PBEsol": 1.071}, "force_constant_eV_per_Å2": 28.4, "hydrogen_bond": "1.79 Å from H to N"}, {"assignment": "antisymmetric N–H stretch of hydrogen-bonded NH₂ on two Si", "at": "N102", "modes": 1, "harmonic_per_cm": {"r²SCAN+rVV10": 2921, "rev-vdW-DF2": 2777, "PBEsol": 2574}, "with_anharmonicity_per_cm": 2677, "harmonic_with_D_per_cm": 2138, "normal_intensity_km_per_mol": {"r²SCAN+rVV10": 0.5, "rev-vdW-DF2": 3.1, "PBEsol": 0.1}, "bond_Å": {"r²SCAN+rVV10": 1.049, "rev-vdW-DF2": 1.063, "PBEsol": 1.078}, "force_constant_eV_per_Å2": 28.4, "hydrogen_bond": "1.95 Å from H to N"}, {"assignment": "scissor of NH₂ on two Si", "at": "N102", "modes": 1, "harmonic_per_cm": {"r²SCAN+rVV10": 1591, "rev-vdW-DF2": 1551, "PBEsol": 1535}, "harmonic_with_D_per_cm": 1160}, {"assignment": "scissor of NH₂ on Si", "at": "N144", "modes": 1, "harmonic_per_cm": {"r²SCAN+rVV10": 1537, "rev-vdW-DF2": 1486, "PBEsol": 1449}, "harmonic_with_D_per_cm": 1155}, {"assignment": "scissor of NH₂ on Mo", "at": "N164", "modes": 1, "harmonic_per_cm": {"r²SCAN+rVV10": 1514, "rev-vdW-DF2": 1471, "PBEsol": 1440}, "harmonic_with_D_per_cm": 1131}, {"assignment": "wag of NH₂ on two Si", "at": "N102", "modes": 1, "harmonic_per_cm": {"r²SCAN+rVV10": 1260, "rev-vdW-DF2": 1237, "PBEsol": 1253}, "harmonic_with_D_per_cm": 978}, {"assignment": "twist of NH₂ on two Si", "at": "N102", "share_percent": 76, "modes": 1, "harmonic_per_cm": {"r²SCAN+rVV10": 1157, "rev-vdW-DF2": 1136, "PBEsol": 1145}}, {"assignment": "Mo–N stretch of N on Mo and Si", "at": "N151", "share_percent": 52, "mixed_with": "Si–N stretch of N on Mo and Si (34%)", "modes": 1, "harmonic_per_cm": {"r²SCAN+rVV10": 1076, "rev-vdW-DF2": 1044, "PBEsol": 1048}, "harmonic_with_D_per_cm": 1093, "bond_Å": {"r²SCAN+rVV10": 1.75, "rev-vdW-DF2": 1.764, "PBEsol": 1.759}, "force_constant_eV_per_Å2": 36.7}, {"assignment": "Si–N stretch of NH₂ on Si", "at": "N144", "share_percent": 52, "mixed_with": "rock of NH₂ on Si (19%)", "modes": 1, "harmonic_per_cm": {"r²SCAN+rVV10": 898, "rev-vdW-DF2": 876, "PBEsol": 886}, "bond_Å": {"r²SCAN+rVV10": 1.7, "rev-vdW-DF2": 1.713, "PBEsol": 1.707}, "force_constant_eV_per_Å2": 23.3}, {"assignment": "rock of NH₂ on Si", "at": "N144", "share_percent": 47, "mixed_with": "Si–N stretch of NH₂ on Si (33%)", "modes": 1, "harmonic_per_cm": {"r²SCAN+rVV10": 891, "rev-vdW-DF2": 867, "PBEsol": 879}}, {"assignment": "rock of NH₂ on two Si", "at": "N102", "share_percent": 75, "modes": 1, "harmonic_per_cm": {"r²SCAN+rVV10": 778, "rev-vdW-DF2": 772, "PBEsol": 818}}, {"assignment": "rock of NH₂ on Mo", "at": "N164", "modes": 1, "harmonic_per_cm": {"r²SCAN+rVV10": 769, "rev-vdW-DF2": 741, "PBEsol": 734}, "harmonic_with_D_per_cm": 576, "normal_intensity_km_per_mol": {"r²SCAN+rVV10": 0.0, "rev-vdW-DF2": 0.1, "PBEsol": 0.4}}, {"assignment": "antisymmetric Si–N stretch of NH₂ on two Si", "at": "N102", "coupling_percent": 5, "modes": 1, "harmonic_per_cm": {"r²SCAN+rVV10": 729, "rev-vdW-DF2": 717, "PBEsol": 734}, "harmonic_with_D_per_cm": 680, "normal_intensity_km_per_mol": {"r²SCAN+rVV10": 1.7, "rev-vdW-DF2": 0.9, "PBEsol": 0.3}, "bond_Å": {"r²SCAN+rVV10": 1.823, "rev-vdW-DF2": 1.829, "PBEsol": 1.817}, "force_constant_eV_per_Å2": 9.9}, {"assignment": "torsion of NH₂ on Mo", "at": "N164", "coupling_percent": 6, "modes": 1, "harmonic_per_cm": {"r²SCAN+rVV10": 529, "rev-vdW-DF2": 514, "PBEsol": 522}, "harmonic_with_D_per_cm": 380, "normal_intensity_km_per_mol": {"r²SCAN+rVV10": 1.2, "rev-vdW-DF2": 14, "PBEsol": 14}}, {"assignment": "wag of NH₂ on Mo", "at": "N164", "coupling_percent": 12, "modes": 1, "harmonic_per_cm": {"r²SCAN+rVV10": 507, "rev-vdW-DF2": 495, "PBEsol": 503}, "harmonic_with_D_per_cm": 398}, {"assignment": "antisymmetric Mo–Cl stretch of Cl on Mo", "at": "Cl160 Cl163", "share_percent": 73, "coupling_percent": 24, "modes": 1, "harmonic_per_cm": {"r²SCAN+rVV10": 325, "rev-vdW-DF2": 318, "PBEsol": 323}, "harmonic_with_D_per_cm": 324, "normal_intensity_km_per_mol": {"r²SCAN+rVV10": 0.3, "rev-vdW-DF2": 0.6, "PBEsol": 0.3}, "bond_Å": {"r²SCAN+rVV10": 2.377, "rev-vdW-DF2": 2.378, "PBEsol": 2.357}, "force_constant_eV_per_Å2": 7.9}], "strongest_left_out_for_their_coupling": ["Mo–N stretch of NH₂ on Mo", "symmetric Si–N stretch of NH₂ on two Si", "symmetric Mo–Cl stretch of Cl on Mo", "skeletal bend at Mo on three Cl and two N", "skeletal bend at Si on four N", "torsion of NH₂ on Si"], "positions_Å": "Si90 -2.71 7.89 11.78; Si91 1.18 5.15 11.75; N102 -2.01 6.21 11.75; H126 -2.69 5.60 12.27; N144 -2.19 8.66 13.21; H145 -2.51 8.23 14.07; H150 -1.20 8.89 13.29; N151 0.16 5.26 13.15; H156 -1.19 6.17 12.39; Mo159 0.10 5.22 14.90; Cl160 -0.20 2.90 15.32; Cl162 -2.17 5.57 15.54; Cl163 0.48 7.47 15.53; N164 1.89 4.91 15.64; H166 2.40 5.67 16.07; H167 2.14 4.01 16.02"}, "difference_spectrum": {"about": "r²SCAN+rVV10's harmonic spectrum of the moving groups alone, after the step less before, for a field along the normal, with Gaussian lines 20 cm⁻¹ wide at half height. These are its largest peaks above 980 cm⁻¹ that come from the bands given, each as the km/mol of one line of the same height. A band that only shifts makes a loss beside a gain, though one of the two can be too low or too weak to be listed. Gases aren't included. Nor are any groups that were held, whose intensities can change by as much or more, as an adsorbate screens or turns them.", "peaks": [{"per_cm": 3556, "mostly": "antisymmetric N–H stretch of hydrogen-bonded NH₂ on Si"}, {"per_cm": 3194, "mostly": "N–H stretch of hydrogen-bonded NH₂ on two Si"}, {"per_cm": 2972, "mostly": "symmetric N–H stretch of hydrogen-bonded NH₂ on two Si"}, {"per_cm": 2914, "mostly": "N–H stretch of hydrogen-bonded NH₂ on two Si"}, {"per_cm": 1597, "mostly": "scissor of NH₂ on two Si"}, {"per_cm": 1580, "mostly": "scissor of NH₂ on two Si"}, {"per_cm": 1548, "mostly": "scissor of NH₂ on Si"}, {"per_cm": 1514, "mostly": "scissor of NH₂ on Mo"}, {"per_cm": 1246, "mostly": "wag of NH₂ on two Si"}, {"per_cm": 1141, "mostly": "twist of NH₂ on two Si"}, {"per_cm": 1095, "mostly": "Mo–N stretch of N on Mo and Si"}, {"per_cm": 1075, "mostly": "Mo–N stretch of N on Mo and Si"}], "held_groups": "By PBEsol's forces in fields of ±0.1 V/Å, and with each bond as a local mode, the held bonds' stretches' summed normal intensity goes from 266 to 235 km/mol for 22 N–H."}, "notes": ["The runs before the step had spin. They started from the moments of our DFT code's search for the lowest electronic state, and r²SCAN+rVV10's held the total moment at 1 μB. No other state was tried in VASP.", "The runs after the step had spin. They started from the moments of our DFT code's search for the lowest electronic state, and r²SCAN+rVV10's held the total moment at 1 μB. No other state was tried in VASP.", "Each run's warm-up is at the atoms' fixed density, where VASP warns that the stress and forces aren't correct. Those forces aren't used."], "run_times": ["r²SCAN+rVV10 relaxation in VASP, after a rough warm-up in PBEsol, 2 runs (163 to 165 atoms): 2,705 to 2,827 s each on 32 vCPUs (AMD EPYC, Intel Xeon).", "r²SCAN+rVV10 force constants and dipole derivatives by finite differences in VASP, after a rough warm-up in PBEsol, 12 runs (163 to 165 atoms): 3,241 to 15,013 s each on 32 vCPUs (AMD EPYC, Intel Xeon).", "rev-vdW-DF2 relaxation in VASP, after a rough warm-up in PBEsol, 2 runs (163 to 165 atoms): 3,563 to 5,514 s each on 16 vCPUs (AMD EPYC).", "rev-vdW-DF2 force constants and dipole derivatives by finite differences in VASP, after a rough warm-up in PBEsol, 10 runs (163 to 165 atoms): 2,012 to 19,828 s each on 16 vCPUs (AMD EPYC, Intel Xeon).", "PBEsol relaxation in VASP, after a rough warm-up in PBEsol, 2 runs (163 to 165 atoms): 2,646 to 2,989 s each on 16 vCPUs (Intel Xeon).", "PBEsol force constants and dipole derivatives by finite differences in VASP, after a rough warm-up in PBEsol, 10 runs (163 to 165 atoms): 1,275 to 13,902 s each on 16 vCPUs (AMD EPYC, Intel Xeon).", "PBEsol forces in two fields along the normal in VASP, after a rough warm-up in PBEsol, 2 runs (163 to 165 atoms): 1,009 to 1,467 s each on 16 vCPUs (AMD EPYC)."]}